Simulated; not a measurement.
{"formula": "La12Co6Ni", "space_group": "Im-3", "property": "magnetocrystalline anisotropy and orbital moments", "method": {"name": "r²SCAN with spin–orbit coupling, in the projected form, by second variation, summed by tetrahedra", "program": "dft", "known_error": "On 20 ferromagnetic metals in our tests, given their measured structures and orders, it had the measured easy direction for 16 and the anisotropy constant within a factor of two for 10, but another order can reverse its sign. r²SCAN has no unique form for spins that can tilt. On 60 random magnets with small cells, in the DFT code but with smearing, older PAW data and coarser k-meshes, the spin–orbit part in its multicollinear form, which we trust less, differed from the projected form's by a median of 21%, and had the other sign for 6. In the projected form, second variation came within 10% of self-consistent runs for 56 of the 58 of those that had both."}, "notes": ["In the calculated order, spins are parallel out to 2.28 Å, and opposed in 2/3 of the Co–Co pairs at 4.05 Å. The real crystal's pattern can be another.", "The anisotropy is for 0 K, and includes the dipolar energy. We haven't tested the orbital moments against measurements.", "The remaining notes are on the crystal's structure and ground state.", "r²SCAN puts the magnetic metals Cr, Fe and Co too low in energy beside many of their compounds, so one that has been made can seem unstable, most of all where that element is among its competing phases.", "r²SCAN can give a metal moments that are too large, or that the real one lacks, and can choose the wrong order."], "caution": "The crystal's structure or ground state is in some doubt; see the notes after the results.", "values": {"anisotropy_constant_MJ_per_m3": 0.047, "anisotropy_energy_meV_per_magnetic_atom": 0.025, "easy_axis": "c", "hard_axis": "a", "direction_is_clear_of_the_k_point_error": true, "orbital_moments_μB": {"spins along c": {"La": -0.005, "Co": 0.045, "Ni": 0.028}, "spins along b": {"La": -0.004, "Co": 0.047, "Ni": 0.026}}}, "structure": {"cell": {"a": 10.051}, "sites": [["La", "24g", 0, 0.1893, 0.3047], ["Co", "12e", 0.1135, 0, 0.5], ["Ni", "2a", 0, 0, 0]], "relaxed_in": "r²SCAN", "starting_structure": "a guess, made by putting other elements into a known structure and scaling its cell"}, "ground_state": {"method": "r²SCAN", "program": "dft", "energy_above_hull_meV_per_atom": 130, "magnetic_order": "ferrimagnetic", "kind_of_order_is_decided_in_this_method": false}, "notes_on_the_results": {"notes": ["Spin–orbit coupling is added to the collinear state by second variation. In r²SCAN the spin moments within atomic spheres are La 0.00 and −0.07; Co 0.97, 0.92 and −1.00; Ni −0.12 μB.", "The easiest direction is c. Spins along b cost 0.0250 meV per magnetic atom more, and along a, the hardest, 0.0333. The barrier between the first two is K = 0.047 MJ/m³, to within about 0.014 from the k-points and how they are summed. The order has less symmetry than the crystal, and these directions are for one of its domains.", "In meV per magnetic atom, the energy along b less that along c is made of +0.0318 from spin–orbit coupling in second variation with smearing, −0.0070 from removing the smearing and +0.0002 from the dipolar fields between the atoms (without a sample's shape). Half the change in each element's spin–orbit energy is La +0.0314, Co +0.0007, Ni +0.0034. That splits what two elements cause together equally between them, and would add up to the first part if second order were exact.", "Orbital moments are means over a site's atoms, projected on orthogonalised (Löwdin) atomic orbitals, in second variation, and positive where parallel to the atom's spin.", "The dipolar part is summed over the spin density of the run without spin–orbit coupling. It leaves out each atom's field on itself, taking an atom to be all the points that lie nearest to it. With touching spheres as the atoms, it would be +0.0001 meV per magnetic atom, in place of +0.0002.", "In its projected form, r²SCAN sees the spin density only along the direction that is being tested, so a tilt of the spins away from that direction has no exchange field.", "The finest k-mesh has 1,000 points. The directions' energies are summed on it by tetrahedra, which have no smearing but converge more slowly with the k-mesh. The density, the spin and orbital moments and the elements' shares have a Gaussian smearing of 0.1 eV. The PAW data and the cutoff, of 561 eV, are the defaults of the DFT code.", "The remaining notes are on the crystal's structure and ground state.", "The magnetic order is undecided, since the lowest states are too close to rank with confidence.", "A non-collinear magnetic order, of which none was calculated, is likely to be lower."]}, "run_times": {"this_property": ["r²SCAN single point (19 atoms, 5×5×5 k-mesh, spin-polarised): 3.7 min on 8 vCPUs (Intel Xeon).", "NumPy and SciPy, dipolar sum over the spin density: 37 s on 8 vCPUs (Intel Xeon).", "r²SCAN single point with force-theorem magnetic anisotropy, continued from the converged state (19 atoms, 5×5×5 k-mesh, 10×10×10 k-mesh for the non-self-consistent bands, spin-polarised): 24 min on 8 vCPUs (Intel Xeon).", "Together these used 3.8 vCPU-hours."]}}